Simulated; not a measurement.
{"formula": "BaFe12O19", "space_group": "P6_3/mmc", "property": "the phonon spectrum, its stability, and the vibrational entropy and zero-point energy", "method": {"name": "harmonic phonons, starting from the crystal as relaxed in r²SCAN+U (U = 2.5 eV on Fe)", "program": "dft", "settings": {"functional": "PBEsol"}, "run_in": "PBEsol", "as_run": ["The crystal was first relaxed again in that method, from 10.97 to 10.07 Å³ per atom (8% less than in r²SCAN+U). There it has lost its gap, so these are the phonons of another electronic state. Its largest moment there is 3.38 μB, where r²SCAN+U gave 3.96."], "by_quantity": ["standard entropy: PBEsol, harmonic, at 298 K, on the crystal relaxed again in that; relaxed again to a volume 8% smaller than its ground state's", "heat capacity: PBEsol, harmonic, at constant volume, at 298 K, on the crystal relaxed again in that; relaxed again to a volume 8% smaller than its ground state's", "highest phonon at Γ without LO–TO splitting: PBEsol, harmonic, on the crystal relaxed again in that; relaxed again to a volume 8% smaller than its ground state's"], "in_general": "Force constants come from frozen waves, after relaxing the crystal again if the functional is another, and the LO–TO splitting from Born charges. Anharmonicity is left out, so a structure that heat keeps stable can have imaginary modes. Soft modes depend strongly on the cell, and therefore on the functional. Nine in ten simple crystals' entropies lie within 6% of measured ones (76 tests; CRC Handbook; Robie and Hemingway, 1995). The DFT code gives the forces and Born charges. Our own scripts find the force constants and frequencies at the calculated wavevectors. phonopy interpolates between them, and the scripts sum over its modes."}, "notes": ["Dispersion: the lowest and highest modes' frequencies in cm⁻¹ along three lines from Γ, in the reciprocal axes of the conventional cell, up to the wave that doubles the primitive cell. A point with * is interpolated."], "caution": "Some of these results are doubtful; see the notes after them.", "structure": {"cell": {"a": 5.912, "c": 23.184}, "sites": [["Ba", "2c", "1/3", "2/3", 0.25], ["Fe", "2a", 0, 0, 0], ["Fe", "2b", 0, 0, 0.25], ["Fe", "4f", "1/3", "2/3", 0.5273], ["Fe", "4f", "1/3", "2/3", 0.6904], ["Fe", "12k", 0.1686, 0.3372, 0.1083], ["O", "4e", 0, 0, 0.1514], ["O", "4f", "1/3", "2/3", 0.0548], ["O", "6h", 0.818, 0.636, 0.25], ["O", "12k", 0.1566, 0.3132, 0.5521], ["O", "12k", 0.4977, -0.0046, 0.1494]], "relaxed_in": "r²SCAN+U (U = 2.5 eV on Fe)", "starting_structure": "a measured one from the Crystallography Open Database"}, "values": {"has_no_imaginary_phonon_by_PBEsol": "True (relaxed again to a volume 8% smaller than its ground state's)", "lowest_optical_phonon_at_Γ_(negative_if_imaginary)_by_PBEsol_in_cm⁻¹": "33 (relaxed again to a volume 8% smaller than its ground state's)", "highest_phonon_at_Γ_without_the_LO_shift_by_PBEsol_in_cm⁻¹": "621 (relaxed again to a volume 8% smaller than its ground state's)", "lowest_phonon_among_the_waves_that_double_the_cell_(negative_if_imaginary)_by_PBEsol_in_cm⁻¹": "21 (relaxed again to a volume 8% smaller than its ground state's)", "most_imaginary_phonon_(negative_or_0_if_there_is_none)_by_PBEsol_in_cm⁻¹": "0 (relaxed again to a volume 8% smaller than its ground state's)", "top_of_the_phonon_spectrum_by_PBEsol_in_cm⁻¹": "621 (relaxed again to a volume 8% smaller than its ground state's)", "mean_phonon_frequency_by_PBEsol_in_cm⁻¹": "317 (relaxed again to a volume 8% smaller than its ground state's)", "ratio_of_the_lowest_phonon_gap's_upper_edge_to_its_lower_(1_if_there_is_no_gap)_by_PBEsol": "1 (relaxed again to a volume 8% smaller than its ground state's)", "zero-point_energy_by_PBEsol_in_meV_per_atom": "59.0 (relaxed again to a volume 8% smaller than its ground state's)", "vibrational_entropy_at_298_K_by_PBEsol_in_J/(K·mol_of_atoms)": "20.2 (relaxed again to a volume 8% smaller than its ground state's)", "harmonic_heat_capacity_at_298_K_by_PBEsol_in_J/(K·mol_of_atoms)": "20.2 (relaxed again to a volume 8% smaller than its ground state's)"}, "notes_on_the_results": {"notes": ["Harmonic phonons with PBEsol, by frozen waves at 4 distinct wavevectors, interpolated by phonopy from a superlattice that is at least 11 Å across. The k-mesh here reaches 40 Å, and not a metal's usual 48 or more, to fit in a usual run's memory and time. The crystal was first relaxed again in that method, from 10.97 to 10.07 Å³ per atom (8% less than in r²SCAN+U). There it has lost its gap, so these are the phonons of another electronic state. Its largest moment there is 3.38 μB, where r²SCAN+U gave 3.96. The electrons are smeared by 0.15 eV, which weakens any anomaly that comes from the Fermi surface.", "Structure in PBEsol: {\"group\": \"P6_3/mmc\", \"cell\": {\"a\": 5.728, \"c\": 22.674}, \"sites\": [[\"Ba\", \"2c\", \"1/3\", \"2/3\", 0.25], [\"Fe\", \"2a\", 0, 0, 0], [\"Fe\", \"2b\", 0, 0, 0.25], [\"Fe\", \"4f\", \"1/3\", \"2/3\", 0.5261], [\"Fe\", \"4f\", \"1/3\", \"2/3\", 0.6918], [\"Fe\", \"12k\", 0.1682, 0.3364, 0.1092], [\"O\", \"4e\", 0, 0, 0.1576], [\"O\", \"4f\", \"1/3\", \"2/3\", 0.0559], [\"O\", \"6h\", 0.8131, 0.6262, 0.25], [\"O\", \"12k\", 0.158, 0.316, 0.5537], [\"O\", \"12k\", 0.5041, 0.0082, 0.1522]]} Neighbours: Ba has 12 O (6 at 2.79 and 6 at 2.87 Å) [BaO₁₂ anticuboctahedron]. Fe1 and Fe5 have 6 O at 1.93 to 2.05 Å [FeO₆ octahedron, angles 83 to 99°]. Fe2 has 5 O (3 at 1.85 and 2 at 2.09 Å) [FeO₅ trigonal bipyramid]. Fe3 has 4 O (3 at 1.85 and 1 at 1.86 Å) [FeO₄ tetrahedron]. Fe4 has 6 O (3 at 1.84 and 3 at 1.96 Å) [FeO₆ octahedron, angles 80 to 98°]. O1 has 4 Fe (3 at 2.00 and 1 at 2.09 Å). O2 and O4 have 4 Fe at 1.85 to 2.05 Å. O3 has 3 Fe (1 at 1.85 and 2 at 1.96 Å) and 2 Ba at 2.87 Å. O5 has 3 Fe (1 at 1.84 and 2 at 1.93 Å) and 1 Ba at 2.79 Å. The shortest Fe–Fe distance is 2.64 Å and Ba–Fe 3.31 Å.", "Stability: no mode is imaginary at the wavevectors that were calculated, and the interpolation finds none between them, though it can miss a weak instability to a uniform strain. But the mode of 21 cm⁻¹ at A is within the calculation's noise of zero, and so might be imaginary.", "At Γ the optical modes are at 33, 46 (×2), 51 (×2), 89 (×2), 90 (×2), 91, 107 (×2), 111, 116, 127, 130 (×2), 133 (×2), 143, 147, 147, 148, 151, 151, 159 (×2), 162 (×2), 163 (×2), 164, 169 (×2), 173 (×2), 173, 173 (×2), 173 (×2), 182 (×2), 184 (×2), 188, 193, 194 (×2), 200, 204 (×2), 206, 208, 221, 226, 227 (×2), 239 (×2), 246 (×2), 247, 249 (×2), 251 (×2), 252, 255 (×2), 256, 257 (×2), 258 (×2), 268 (×2), 270, 271, 272, 279 (×2), 282, 285, 290 (×2), 304, 310, 311 (×2), 312 (×2), 313, 314 (×2), 315, 316 (×2), 319 (×2), 319, 321 (×2), 325 (×2), 327, 330 (×2), 335, 337 (×2), 339 (×2), 347, 353, 364 (×2), 366, 367, 369 (×2), 377 (×2), 378 (×2), 381 (×2), 381, 382 (×2), 392 (×2), 395 (×2), 395 (×2), 397 (×2), 398, 406, 418, 420, 421, 422, 423, 468, 472, 479 (×2), 484 (×2), 486 (×2), 489, 492 (×2), 498, 509 (×2), 510 (×2), 516, 526 (×2), 528, 533 (×2), 535 (×2), 545 (×2), 556, 559, 561 (×2), 562, 565 (×2), 570, 575 (×2), 576 (×2), 577, 591, 599, 613, 615 and 621 cm⁻¹. No mode elsewhere is higher.", "On the zone's boundary, where a wave doubles the cell, the lowest mode at each point is 21 cm⁻¹ at A, 90 cm⁻¹ at M and 91 cm⁻¹ at L. The softest has 59% of its kinetic energy on Fe and 33% on O, and moves the atoms mostly along c. O moves furthest.", "The spectrum has no gap wider than 6 cm⁻¹.", "The mean frequency is 317 cm⁻¹. By element it is 107 for Ba, 234 for Fe and 381 for O. At 298 K the root-mean-square displacement along one axis, averaged over all directions, is 0.077 Å for Ba, 0.074 Å for Fe and 0.087 Å for O. No displacement here counts as a value, and each may be far off, since they rest on a mode that is too near zero beside the calculation's noise.", "The zero-point energy is 59.0 meV per atom, and the vibrational free energy, with it, is 32 meV per atom at 298 K, −58 at 600 K and −234 at 1000 K. At 298 K the entropy is 20.2 and the heat capacity at constant volume 20.2 J/(K·mol of atoms), which is 81% of 3R. These leave out anharmonicity, thermal expansion, the electrons' part and the spins' part.", "Along (ζ, 0, 0), ζ = 0: 0 (×3), 33, 46 (×2), 51 (×2), 89 (×2), 90 (×2), 91, 107 (×2), 111, 116, 127, 130 (×2), 133 (×2), 143, 147, …, 591, 599, 613, 615, 621; ζ = 1/4*: 50, 54, 55, 61, 70, 71, 73, 77, 95, 98, 103, 105, 105, 108, 109, …, 594, 596, 607, 612, 616; ζ = 1/2: 90, 92, 93, 94, 95, 96, 97, 100, 103, 104, 104, 108, 111, 111, 116, …, 591, 598, 601, 608, 611.", "Along (ζ, ζ, 0), ζ = 0: as above; ζ = 1/3*: 83 (×2), 93, 97 (×2), 102, 104, 108, 108 (×2), 112, 112, 119 (×2), 122 (×2), 125 (×4), 129 (×2), 134, 135, …, 583, 589, 598 (×2), 606, 607; ζ = 1/2: 90, 92, 93, 94, 95, 96, 97, 100, 103, 104, 104, 108, 111, 111, 116, …, 591, 598, 601, 608, 611.", "Along (0, 0, ζ), ζ = 0: as above; ζ = 1/4*: 11, 12 (×2), 29, 36 (×2), 60 (×2), 81 (×2), 94, 97 (×2), 106 (×2), 109, 117, 123, 130 (×2), 132 (×2), 143, …, 589, 602, 610, 617, 620; ζ = 1/2: 21 (×2), 24 (×4), 71 (×4), 102 (×2), 103 (×4), 119 (×2), 131 (×4), 145 (×2), 147 (×2), 151 (×2), 160 (×4), 166 (×4), 172 (×4), 175 (×2), 181 (×4), …, 564 (×2), 576 (×4), 584 (×2), 606 (×2), 619 (×2).", "In PBEsol the crystal relaxed again to a volume 8% smaller than its ground state's. So a difference from a value for the ground state's structure may be partly the structure's."], "on_the_method": {"caveats": ["In PBEsol the crystal relaxed again to a volume 8% smaller than its ground state's. So a difference from a value for the ground state's structure may be partly the structure's."]}}, "run_times": {"this_calculation": ["PBEsol single point (64 atoms, 16 k-points, spin-polarised): 30 s on 4 vCPUs (AMD EPYC).", "PBEsol single point, 30 runs (64 atoms, spin-polarised): from 53 s (243 k-points) to 6.9 min (96 k-points) on 16 vCPUs, summing to 95 min.", "PBEsol single point, 72 runs (128 atoms, 48 k-points, spin-polarised): 2.8 to 11 min each on 32 vCPUs, summing to 5.3 h.", "PBEsol relaxation (64 atoms, 98 k-points, spin-polarised, 9 steps): 2.0 min on 16 vCPUs (AMD EPYC).", "phonopy, phonon spectrum and thermal properties from given force constants (64 atoms): 7 s on 4 vCPUs (Intel Xeon).", "phonopy, phonon dispersion from given force constants (64 atoms): 2 s on 4 vCPUs (Intel Xeon).", "Together these used 195 vCPU-hours."]}}